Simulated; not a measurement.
{"formula": "Ca12Zn5In", "space_group": "Immm", "property": "surface energy and work function", "of": {"face": "(0 1 1)", "termination": "half a plane of In, with Ca at 0.51 Å beneath it as cut"}, "method": {"name": "r²SCAN on a slab", "program": "dft", "known_error": "In our r²SCAN tests on four faces of Fe and Ni, work functions were 0.25 to 1.0 eV too low, and Fe's mean surface energy matched measurement; other magnets' are untested."}, "notes": ["The slab was started in the crystal's magnetic order, and no other was tried at the face.", "The surface stress is rough: in our test on one face of a metal, it went from 0.8 to 1.9 N/m with the mesh and the thickness.", "The cut leaves half of one plane on each side, and a face that ends in a whole plane can have very different values.", "The cut breaks 18.8 Ca–Ca (3.64 to 3.86 Å), 8.0 Ca–In (3.42 to 3.96 Å), 8.0 Ca–Zn (3.11 to 3.56 Å) and 1.3 Zn–Zn (3.16 Å) bonds per nm², for the two new faces together.", "The slab is bare and stoichiometric. A learned potential (PET-OMat) chose its cut and starting positions, from which r²SCAN relaxed it. A reconstruction may have been missed, and no other thickness was tried.", "The remaining notes are on the crystal's structure and ground state.", "r²SCAN can give a metal moments that are too large, or that the real one lacks, and can choose the wrong order."], "caution": "The crystal's structure or ground state is in some doubt; see the notes after the results.", "structure": {"cell": {"a": 9.938, "b": 10.338, "c": 10.879}, "sites": [["Ca", "8l", 0, 0.1891, 0.2424], ["Ca", "8m", 0.3018, 0, 0.3327], ["Ca", "8n", 0.2792, 0.1808, 0], ["Zn", "2a", 0, 0, 0], ["Zn", "4g", 0, 0.3471, 0], ["Zn", "4j", 0.5, 0, 0.1178], ["In", "2c", 0.5, 0.5, 0]], "relaxed_in": "r²SCAN", "starting_structure": "a calculated one from the Alexandria database", "slab": {"atoms": 72, "thickness_A": 15.0, "surface_cell": {"a": 9.0, "b": 16.69, "gamma": 96.8}}}, "values": {"surface_energy_J_per_m2": 0.68, "work_function_eV": 3.04, "tensile_surface_stress_averaged_over_directions_N_per_m": 0.1, "outer_atoms_move_out_from_slab_middle_A": {"In": -0.5}}, "ground_state": {"method": "r²SCAN", "program": "dft", "energy_above_hull_meV_per_atom": 14, "magnetic_order": "ferromagnetic", "kind_of_order_is_decided_in_this_method": false}, "notes_on_the_results": {"notes": ["Relaxing forms new Zn–Zn bonds of 2.62 Å in place of severed ones.", "Another cut of this face gives 0.65 J/m², as the mean of its two sides.", "Another cut of this face gives 0.64 J/m², as the mean of its two sides.", "The remaining notes are on the crystal's structure and ground state.", "The magnetic order is undecided, since no order with opposed spins was tried."]}, "run_times": {"this_property": ["The learned potential PET-OMat, first guess at the structure, which DFT may not use (18 atoms): 9 s on 4 vCPUs (AMD EPYC).", "The learned potential PET-OMat, screening and relaxations of candidate slabs, 3 runs (at most 96 atoms): from 83 s (1 face) to 3.5 min (13 faces) on 16 vCPUs, summing to 7.0 min.", "r²SCAN relaxation in a fixed cell, 7 runs (spin-polarised, cell with vacuum): from 4.2 min (54 atoms, 16 k-points, 5 steps) to 28 min (72 atoms, 15 k-points, 7 steps) on 16 vCPUs, summing to 1.7 h.", "r²SCAN single point, 11 runs (spin-polarised): from 3.3 min (18 atoms, 441 k-points) to 47 min (72 atoms, 28 k-points, cell with vacuum) on 16 vCPUs, summing to 2.4 h.", "Together these used 67 vCPU-hours.", "These runs were for 6 cuts of its faces together."]}}